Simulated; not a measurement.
{"material": "amorphous Nb₆₈Ti₃₂ oxide", "nominal_atomic_percent": {"Nb": 20.36, "O": 70.06, "Ti": 9.58}, "how_its_cells_were_made": "The learned potential PET-MAD-S 1.6 cooled 6 melts of about 98 atoms (starting temperature 3400 to 3800 K) at 74 to 84 K/ps, with its pressure corrected to DFT's, to 45% of their starting temperature, and then to 300 K in a few ps. VASP, in r²SCAN+rVV10 without spin, then relaxed each glass's atoms and volume at 0 K. Springs kept the hot anions from pairing. So fast a quench leaves more disorder than a real glass has, and the composition may really crystallise or unmix.", "cell": "Number 4 of 6. One cell's values scatter about the glass's.", "atoms_in_the_cell": {"Nb": 20, "O": 70, "Ti": 10}, "structure": {"method": "A learned potential's quench, last relaxed in r²SCAN+rVV10 by our DFT code.", "cubic_cell_side_angstrom": 11.291, "positions_angstrom": {"Nb": [[3.37, 10.08, 0.23], [1.4, 8.51, 7.28], [4.95, 3.64, 6.58], [0.04, 2.19, 0.39], [3.7, 5.44, 2.46], [7.38, 10.53, 10.47], [10.37, 4.05, 3.2], [3.57, 3.51, 11.22], [8.35, 8.01, 3.92], [6.1, 10.3, 2.06], [3.27, 8.94, 3.74], [2.28, 6.71, 10.53], [2.08, 3.72, 8.04], [4.89, 8.94, 8.42], [10.25, 6.96, 0.93], [7.02, 4.48, 3.58], [5.61, 5.95, 9.16], [11.14, 10.13, 10.29], [4.48, 1.75, 3.89], [10.62, 2.32, 8.67]], "O": [[1.48, 2.26, 6.09], [7.41, 5.36, 8.34], [0.33, 7.09, 6.7], [1.58, 7.34, 8.95], [6.92, 9.07, 3.3], [3.29, 8.47, 7.36], [8.78, 3.63, 4.04], [1.59, 10.58, 10.94], [6.6, 6.12, 10.79], [5.72, 0.54, 2.92], [1.62, 9.79, 2.92], [0.5, 9.57, 8.69], [6.88, 0.83, 9.66], [7.38, 3.32, 10.52], [3.69, 2.75, 7.74], [6.72, 4.23, 5.7], [7.57, 4.57, 1.76], [10.16, 8.74, 3.91], [1.87, 8.52, 5.09], [8.18, 8.15, 5.76], [7.73, 10.5, 1.07], [9.06, 2.79, 7.68], [0.01, 4.1, 7.92], [10.15, 3.13, 1.53], [6.37, 2.93, 7.83], [4.99, 4.26, 9.89], [3.87, 9.93, 9.68], [2.47, 4.71, 9.62], [6.47, 9.16, 9.66], [5.38, 10.62, 0.27], [0.57, 0.17, 4.48], [9.15, 10.29, 9.99], [4.69, 5.22, 7.4], [1.3, 2.24, 8.88], [10.87, 8.68, 0.16], [4.16, 3.5, 1.67], [9.39, 5.84, 11.03], [4.53, 9.17, 5.05], [10.84, 0.79, 7.51], [0.0, 4.78, 4.86], [2.27, 4.76, 3.33], [0.21, 9.82, 6.29], [9.23, 5.46, 6.62], [3.9, 3.49, 5.0], [7.92, 6.2, 3.96], [10.84, 0.86, 10.3], [2.8, 8.27, 0.24], [6.14, 7.45, 7.86], [4.33, 9.41, 2.08], [10.3, 3.19, 10.31], [10.65, 5.76, 2.41], [2.64, 2.09, 3.48], [6.0, 2.89, 3.55], [2.53, 11.02, 6.8], [4.94, 1.27, 5.66], [0.38, 2.78, 3.63], [4.26, 7.15, 9.56], [3.51, 5.57, 0.53], [0.33, 0.81, 1.65], [1.75, 2.96, 0.32], [0.83, 6.32, 0.24], [8.87, 7.67, 1.87], [5.34, 10.35, 7.3], [4.48, 2.0, 10.61], [3.02, 0.31, 1.48], [3.44, 11.16, 4.14], [1.91, 4.77, 6.43], [9.06, 7.77, 8.48], [5.36, 5.47, 3.31], [3.3, 7.21, 2.99]], "Ti": [[0.37, 9.56, 4.46], [4.13, 10.85, 5.97], [1.72, 3.54, 4.74], [1.78, 0.49, 2.77], [6.06, 2.48, 9.64], [8.1, 7.1, 7.37], [0.87, 0.49, 6.33], [7.83, 4.9, 0.01], [11.13, 5.37, 6.54], [7.96, 4.11, 7.13]]}}, "density": {"method": "The volume that VASP's r²SCAN+rVV10 gave after the learned potential's quench.", "known_error": "It was 4% from the measured density (root mean square) in 45 oxide glasses and dense films.", "g_per_cm3": 3.99}, "thermal_conductivity": {"method": "Calculated by the harmonic theory of Allen and Feldman, in r²SCAN+rVV10 without spin, by our plane-wave PAW DFT code. That relaxed the cell's atoms again at its volume, to 0.003 eV/Å, and found its force constants by perturbation theory, at 500 eV and Γ. They were interpolated to 4×4×4 wavevectors, with the long-ranged forces of the Born charges. A mode's diffusivity sums its couplings to the others by the heat flux, and we gave that sum's delta function a Gaussian's standard deviation of 1.1 meV, which is four spacings of the lower half of the modes. The modes have Bose–Einstein statistics, and the structure is frozen at every temperature. Anharmonicity, the long free paths of sound waves, any electrons' heat and a film's interfaces are left out.", "known_error": "It usually reads low, and it failed its check on films. For about 55 bulk oxide glasses at room temperature, it gave a median 0.8 of the measured value, and 0.65 to 1.1 for eight in ten. About a quarter of those were measured as diffusivities, which we multiplied by our own heat capacities. For 19 oxide and nitride films the median was 0.8 too, but that range was 0.5 to 1.6, and it predicted the changes between one laboratory's films no better than assuming none. In–Zn and In–Ga–Zn oxides read 0.45 to 0.75, and no oxide of Hf or Zr could be checked. Other temperatures are nearly unchecked, and the cold values can be much lower still, as Si₃N₄'s was at 100 K.", "at_300_k_w_per_m_k": 0.795, "along_x_y_and_z_at_300_k_w_per_m_k": [0.803, 0.759, 0.823], "by_temperature_w_per_m_k": {"100 K": 0.411, "150 K": 0.563, "200 K": 0.667, "250 K": 0.741, "300 K": 0.795, "400 K": 0.864, "500 K": 0.905, "600 K": 0.929}}, "dielectric_response": {"method": "Perturbation theory in r²SCAN+rVV10 by our DFT code, on a shifted 2×2×2 mesh, with the ions' part from the harmonic modes at Γ. One soft mode can dominate that part in a cell.", "known_error": "These weren't themselves checked against measurements. In 356 oxide cells both constants were a median 2% above those of a method in VASP, whose static constant erred by about 25% against measured oxides. That one was 1.6 to 1.8 times too high for five of nine films with much La or Zr, and only 0.4 to 0.6 of the four highest measured constants, those of Nb₂O₅, SrTa₂O₆, LaLuO₃ and a bismuth borate.", "electronic_dielectric_constant": 4.58, "static_dielectric_constant": 23.8, "mean_born_charges_e": {"Nb": 6.51, "O": -2.56, "Ti": 4.93}}, "run_times": ["r²SCAN+rVV10 relaxation, perturbation theory with a field and Allen–Feldman sums in our DFT code (100 atoms): 588 s on 16 vCPUs (AMD EPYC)."]}